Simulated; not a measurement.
{"material": "amorphous SiO₂/largely crystalline HfO₂ with an oxide layer of 75% Ba and 25% La", "family": "dipole layers between amorphous silica and largely crystalline hafnia", "design": {"dopant": "Ba", "codopant": "La", "share": 25}, "added_cations_1e14_per_cm2": {"Ba": 5.44, "La": 1.81}, "method": "Learned potentials made this structure. NEP89 quenched the two films, and PET-MAD relaxed them, and then, with every mass set to 25 u, melted the middle of the stack at 5000 K, held it at 3200 K for 4.5 ps, cooled it to 1400 K in 9 ps and then to 100 K, and relaxed it. r²SCAN at 500 eV (PAW, Γ point, dipole correction) then relaxed it for up to 12 steps, towards 0.12 eV/Å. Atoms tagged 0 stayed where the potentials put them, and those tagged 2 moved as one body. The undoped stacks' and crystalline oxides' values were calculated beforehand in the DFT code, with the same PAW files. A threshold shift is the vacuum step of a blank, which is the same stack with a layer of HfO₂, less this stack's.", "check_against_measurements": "This method missed its check: for six elements, differences between mean shifts were 0.32 V off, where 0.25 was allowed and predicting no change gives 0.44. That supports a large change's direction, and not its size. The other quantities are unchecked. No measured shift was compared for Ba.", "limits": "There is no silicon channel, gate metal or fixed charge, and the layer was put at the interface by hand. The potentials have no explicit long-range electrostatics. PET-MAD's energies favour large dipoles more than r²SCAN's do, so it probably exaggerates differences between layers. The slab's free faces can set its gap. The melt's height is fixed by an assumed volume for each oxide, which the added thickness mostly repeats.", "note": "This is one small glass. Its step scatters from glass to glass by 0.6 to 1.2 V, depending on the layer, so only the mean of many is a prediction. A state's shares are as the DFT code divides it among the atoms, and another division would give other shares.", "zero_of_the_shifts": "The blank only adds HfO₂ to HfO₂, which should shift nothing, yet its vacuum step lies 0.26 ± 0.05 V from that of the stack with no layer, for an unknown cause. So the zero of these shifts is unsure by about that much, and those from the blank were mostly more negative than the measured ones.", "threshold_shift_of_all_cells_V": {"mean": -1.266, "standard_error": 0.076, "cells": 128, "mean_from_the_stack_with_no_layer": -1.001}, "r2SCAN": {"vacuum_step_hafnia_less_silica_eV": 0.819, "slab_gap_eV": 3.507, "highest_filled_state_shares": {"O": 0.95, "Si": 0.0, "Hf": 0.04, "Ba": 0.01, "La": 0.0}, "lowest_empty_state_shares": {"O": 0.71, "Si": 0.23, "Hf": 0.0, "Ba": 0.06, "La": 0.0}, "threshold_shift_V": -2.247, "largest_force_left_eV_per_angstrom": 0.113, "dopants": {"Ba": {"effective_coordination_number": 5.49, "oxygen_bond_angstrom": 2.67, "share_of_its_oxygens_on_Si": 0.53, "share_of_its_oxygens_on_Hf": 0.5}, "La": {"effective_coordination_number": 4.97, "oxygen_bond_angstrom": 2.391, "share_of_its_oxygens_on_Si": 0.3, "share_of_its_oxygens_on_Hf": 0.7}}, "Si_O_Si_bridges": 44, "oxygens_on_one_Si": 8, "O_O_bonds": 0}, "structure_from_the_learned_potentials": {"cell_angstrom": [10.5, 10.5, 30.0], "elements": "O Si Si Si O O O Si O O O Si Si O Si O Si Si Si O Si O O Si O O O Si Si O O O O O Si O O Si O O Si O O O O Si O O Si O O O O Si O Si O O O Si Si O O Si O O O O O O O O O O O O O O O Hf O O O Hf O O O Hf O O Hf O Hf O O O O Hf O O O Hf O O Hf O O Hf Hf Hf O O O Hf O Hf O O O O O Hf Hf Hf Hf O O O Hf Hf O O Hf O O O Hf Hf Hf O Hf O O O Ba O Ba O La O O Ba Ba O La Ba O Ba O O O", "tags": "00111100000110111001000110100110001110100111110011010100111110001101111012212111111212121221211121122221122121122121221212122111122212221121222111111111111111111", "positions_angstrom": [[3.377, 3.662, 6.068], [4.443, 4.417, 7.052], [7.322, 6.742, 9.136], [2.685, 9.908, 12.568], [8.489, 7.802, 9.386], [8.523, 8.751, 14.44], [4.053, 10.207, 8.516], [3.452, 9.07, 7.514], [10.32, 10.194, 5.881], [0.429, 7.787, 7.165], [9.6, 4.135, 7.379], [1.674, 7.059, 13.581], [4.249, 0.34, 9.996], [0.727, 4.237, 5.424], [2.858, 5.476, 15.914], [3.554, 1.803, 10.063], [9.157, 7.856, 13.303], [1.226, 7.245, 8.513], [0.24, 4.218, 8.498], [0.069, 4.251, 14.194], [5.361, 7.169, 6.996], [0.87, 9.965, 8.336], [9.397, 2.346, 5.391], [9.611, 8.576, 10.253], [0.794, 1.465, 10.081], [4.699, 8.564, 6.61], [8.07, 2.125, 10.156], [9.644, 3.925, 5.792], [10.428, 0.563, 9.011], [2.361, 8.264, 12.703], [9.395, 10.138, 9.839], [4.219, 6.012, 6.929], [7.773, 5.666, 8.024], [6.551, 6.678, 6.004], [0.906, 1.736, 11.703], [3.561, 4.327, 11.082], [10.083, 3.885, 9.936], [0.819, 9.331, 6.836], [5.74, 3.054, 10.556], [2.749, 7.837, 8.351], [1.814, 3.294, 6.271], [9.397, 8.558, 11.845], [1.284, 0.269, 12.311], [3.392, 10.487, 13.849], [2.423, 6.856, 15.006], [1.491, 4.19, 13.528], [6.019, 4.172, 6.659], [0.948, 5.666, 8.609], [6.652, 1.73, 10.913], [5.855, 0.47, 10.214], [9.992, 1.498, 7.758], [0.55, 7.879, 9.879], [1.41, 1.772, 5.86], [4.201, 3.319, 10.067], [2.364, 9.515, 6.385], [7.235, 5.285, 6.514], [2.678, 4.212, 14.743], [1.774, 2.888, 12.507], [0.145, 7.454, 13.892], [9.035, 3.155, 10.952], [7.316, 5.572, 12.092], [4.112, 3.984, 8.576], [5.928, 7.349, 8.524], [10.37, 1.303, 6.177], [6.915, 6.188, 10.598], [9.873, 2.231, 12.031], [1.483, 3.366, 7.869], [5.921, 5.494, 12.84], [3.561, 9.896, 11.152], [8.294, 6.523, 12.979], [1.813, 5.664, 12.748], [8.346, 4.826, 5.398], [10.429, 4.194, 18.838], [3.35, 5.302, 22.792], [10.348, 0.051, 22.789], [8.57, 1.44, 20.959], [6.848, 7.829, 22.602], [5.108, 3.967, 20.676], [5.123, 1.72, 16.271], [3.399, 7.945, 20.566], [5.087, 6.58, 20.955], [1.54, 1.393, 20.934], [3.35, 6.75, 18.972], [10.35, 3.828, 24.177], [5.036, 9.036, 20.359], [8.598, 2.534, 24.549], [8.477, 3.928, 20.406], [1.599, 1.165, 23.071], [10.411, 6.738, 18.972], [5.098, 7.787, 24.557], [3.35, 3.827, 24.174], [2.995, 1.493, 18.783], [5.101, 1.164, 23.071], [1.768, 9.168, 20.361], [1.577, 6.649, 20.95], [7.243, 9.248, 18.741], [3.348, 2.576, 22.588], [8.573, 0.134, 19.354], [5.065, 1.472, 20.888], [1.603, 4.974, 24.608], [3.349, 0.049, 22.786], [8.599, 6.42, 23.089], [1.598, 2.534, 24.542], [8.414, 1.976, 16.418], [1.657, 5.35, 19.233], [8.599, 10.231, 24.605], [10.35, 5.304, 22.796], [6.872, 8.066, 20.394], [10.348, 9.084, 24.184], [1.414, 0.232, 19.103], [4.342, 5.578, 16.451], [5.099, 2.533, 24.543], [10.342, 2.58, 22.59], [8.638, 5.496, 19.053], [5.1, 4.973, 24.607], [10.338, 8.077, 20.492], [10.34, 7.831, 22.603], [8.596, 7.788, 24.564], [8.773, 5.52, 17.072], [6.848, 2.577, 22.589], [6.785, 6.573, 18.964], [8.598, 1.167, 23.074], [6.74, 2.733, 20.415], [5.101, 6.416, 23.085], [6.85, 3.826, 24.177], [8.613, 9.245, 20.86], [10.27, 1.483, 18.929], [7.042, 1.498, 18.81], [6.682, 2.764, 16.899], [3.349, 9.082, 24.18], [6.851, 5.302, 22.794], [1.6, 10.23, 24.602], [10.311, 2.85, 20.457], [5.098, 10.229, 24.603], [1.596, 7.788, 24.556], [8.601, 4.975, 24.609], [5.01, 5.369, 19.235], [3.338, 2.694, 20.414], [6.849, 9.082, 24.183], [1.586, 3.916, 20.702], [1.599, 6.417, 23.086], [6.85, 0.049, 22.789], [3.347, 7.827, 22.6], [8.644, 6.715, 20.855], [5.037, 10.405, 18.266], [8.193, 4.244, 11.777], [0.254, 7.935, 16.728], [0.747, 1.704, 15.547], [2.737, 1.046, 15.898], [3.34, 4.182, 18.922], [6.85, 1.537, 12.474], [5.098, 3.122, 13.66], [4.124, 6.62, 11.133], [2.101, 9.886, 17.384], [10.182, 3.563, 16.439], [6.735, 6.358, 15.706], [6.725, 3.949, 15.366], [8.825, 0.863, 14.194], [1.646, 5.369, 17.0], [10.194, 9.431, 18.849], [6.518, 4.05, 18.526]]}, "structure_after_r2SCAN": {"cell_angstrom": [10.5, 10.5, 30.0], "elements": "O Si Si Si O O O Si O O O Si Si O Si O Si Si Si O Si O O Si O O O Si Si O O O O O Si O O Si O O Si O O O O Si O O Si O O O O Si O Si O O O Si Si O O Si O O O O O O O O O O O O O O O Hf O O O Hf O O O Hf O O Hf O Hf O O O O Hf O O O Hf O O Hf O O Hf Hf Hf O O O Hf O Hf O O O O O Hf Hf Hf Hf O O O Hf Hf O O Hf O O O Hf Hf Hf O Hf O O O Ba O Ba O La O O Ba Ba O La Ba O Ba O O O", "tags": "00111100000110111001000110100110001110100111110011010100111110001101111012212111111212121221211121122221122121122121221212122111122212221121222111111111111111111", "positions_angstrom": [[3.377, 3.662, 6.068], [4.443, 4.417, 7.052], [7.331, 6.748, 9.12], [2.731, 9.911, 12.513], [8.478, 7.837, 9.296], [8.481, 8.471, 14.404], [4.053, 10.207, 8.516], [3.452, 9.07, 7.514], [10.32, 10.194, 5.881], [0.429, 7.787, 7.165], [9.6, 4.135, 7.379], [1.736, 7.026, 13.451], [4.304, 0.32, 9.98], [0.727, 4.237, 5.424], [2.613, 5.286, 15.769], [3.613, 1.779, 10.068], [9.149, 7.702, 13.199], [1.226, 7.245, 8.513], [0.24, 4.218, 8.498], [-0.002, 4.423, 13.786], [5.361, 7.169, 6.996], [0.87, 9.965, 8.336], [9.397, 2.346, 5.391], [9.58, 8.573, 10.221], [0.815, 1.474, 10.023], [4.699, 8.564, 6.61], [8.146, 2.061, 10.023], [9.644, 3.925, 5.792], [10.428, 0.563, 9.011], [2.481, 8.268, 12.689], [9.399, 10.14, 9.833], [4.219, 6.012, 6.929], [7.773, 5.666, 8.024], [6.551, 6.678, 6.004], [0.893, 1.682, 11.65], [3.697, 4.272, 11.107], [10.09, 3.89, 9.936], [0.819, 9.331, 6.836], [5.833, 3.0, 10.374], [2.749, 7.837, 8.351], [1.814, 3.294, 6.271], [9.26, 8.537, 11.792], [1.302, 0.196, 12.183], [3.393, 10.604, 13.752], [2.412, 6.732, 14.896], [1.462, 4.212, 13.276], [6.019, 4.172, 6.659], [0.948, 5.666, 8.609], [6.721, 1.673, 10.764], [5.918, 0.413, 10.084], [9.992, 1.498, 7.758], [0.524, 7.871, 9.872], [1.41, 1.772, 5.86], [4.27, 3.286, 10.039], [2.364, 9.515, 6.385], [7.235, 5.285, 6.514], [2.571, 4.112, 14.534], [1.77, 2.882, 12.318], [0.198, 7.428, 13.648], [9.041, 3.09, 10.907], [7.294, 5.469, 12.03], [4.112, 3.984, 8.576], [5.928, 7.349, 8.524], [10.37, 1.303, 6.177], [6.953, 6.156, 10.554], [9.853, 2.138, 11.968], [1.483, 3.366, 7.869], [5.889, 5.487, 12.755], [3.647, 9.865, 11.125], [8.374, 6.344, 12.845], [1.932, 5.683, 12.545], [8.346, 4.826, 5.398], [9.884, 3.897, 18.367], [2.807, 4.984, 22.339], [9.806, -0.267, 22.336], [8.035, 1.134, 20.515], [6.306, 7.511, 22.148], [4.604, 3.671, 20.163], [4.756, 1.666, 15.906], [2.878, 7.652, 20.126], [4.555, 6.29, 20.474], [1.025, 1.087, 20.476], [2.773, 6.478, 18.53], [9.807, 3.51, 23.724], [4.5, 8.755, 19.864], [8.055, 2.216, 24.096], [7.997, 3.647, 20.055], [1.056, 0.846, 22.618], [9.917, 6.436, 18.604], [4.556, 7.468, 24.104], [2.807, 3.508, 23.721], [2.472, 1.251, 18.324], [4.558, 0.845, 22.618], [1.253, 8.86, 19.865], [1.06, 6.358, 20.532], [6.719, 8.98, 18.271], [2.805, 2.257, 22.135], [8.057, -0.16, 18.921], [4.546, 1.177, 20.412], [1.06, 4.656, 24.155], [2.806, -0.27, 22.332], [8.057, 6.102, 22.635], [1.056, 2.216, 24.089], [8.084, 1.768, 16.04], [1.11, 5.062, 18.859], [8.057, 9.913, 24.152], [9.807, 4.986, 22.343], [6.325, 7.784, 19.937], [9.806, 8.765, 23.731], [0.88, -0.038, 18.671], [4.051, 5.272, 16.458], [4.557, 2.215, 24.09], [9.799, 2.261, 22.137], [8.099, 5.201, 18.676], [4.557, 4.655, 24.154], [9.816, 7.793, 20.07], [9.798, 7.512, 22.149], [8.054, 7.47, 24.11], [8.379, 5.453, 16.679], [6.305, 2.259, 22.136], [6.257, 6.34, 18.469], [8.056, 0.849, 22.621], [6.238, 2.461, 20.006], [4.559, 6.097, 22.632], [6.308, 3.508, 23.723], [8.065, 8.944, 20.412], [9.739, 1.174, 18.504], [6.554, 1.248, 18.364], [6.362, 2.557, 16.568], [2.807, 8.764, 23.727], [6.309, 4.984, 22.34], [1.058, 9.911, 24.149], [9.783, 2.546, 20.016], [4.556, 9.911, 24.15], [1.054, 7.469, 24.102], [8.058, 4.657, 24.156], [4.484, 5.112, 18.721], [2.832, 2.42, 19.983], [6.307, 8.763, 23.73], [1.038, 3.616, 20.284], [1.057, 6.098, 22.632], [6.308, -0.269, 22.336], [2.804, 7.509, 22.147], [8.084, 6.418, 20.393], [4.557, 10.175, 17.836], [8.092, 4.101, 11.701], [-0.104, 7.68, 16.425], [0.388, 1.778, 15.013], [2.324, 1.154, 15.732], [2.796, 3.899, 18.511], [6.872, 1.453, 12.318], [4.942, 2.93, 13.425], [4.189, 6.615, 11.086], [1.519, 9.774, 16.863], [9.664, 3.587, 15.889], [6.379, 6.285, 15.512], [6.524, 3.837, 15.096], [8.729, 0.575, 13.998], [1.247, 5.138, 16.62], [9.678, 9.142, 18.433], [6.201, 3.85, 18.164]]}, "run_times": ["melt and quench of 2 cells with the learned potential PET-MAD, 64 runs (161 atoms): 2,527 to 5,559 s each on 4 vCPUs (AMD EPYC, Intel Xeon).", "r²SCAN relaxation, 128 runs (161 atoms): 138 to 1,475 s each on 16 vCPUs (AMD EPYC, Intel Xeon).", "HSE06 single point, 4 runs (161 atoms): 414 to 770 s each on 16 vCPUs (AMD EPYC, Intel Xeon)."]}